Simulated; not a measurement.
{"formula": "Ag2Al3", "space_group": "R-3m", "property": "optical response and colour of a metal", "method": {"name": "r²SCAN", "program": "dft", "known_error": "In our tests on 21 metals, its reflectance near 633 nm missed the measured one by 4 percentage points in the median, but by 19 to 28 in copper, TiN and AuAl₂, and in an earlier test by 38 in VN."}, "notes": ["The spectrum is that of independent particles, without local fields or spin–orbit coupling. The free electrons' damping isn't calculated, but taken as 0.1 eV. The transitions between bands are smeared by 0.1 eV, and their lifetimes, which would smooth peaks and dips, are left out.", "A reflectance is a flat surface's at normal incidence, and the colour is that of its mirror reflection in daylight. They and ε are means over polarisations. The film is free-standing and has that mean ε, and the sunlight is AM1.5G. The sphere is far smaller than the wavelength, and a value for a range is a mean over photon energy. The dip is the lowest clear local minimum from 390 to 750 nm, and its place is only rough.", "r²SCAN puts the filled d bands of Ag too high, so any transitions from them begin too low, in a true metal by some tenths of an eV.", "The lowest plasmon is taken as the first energy at which ε₁ rises through zero with an ε₂ under 2, or under 5 if that zero is sharp. The strongest peak of energy loss can lie far higher. Over 8 eV ε₁ often grazes zero, so the plasmon can be many eV wide, and another zero could have counted. Its energy hasn't been tested against measurement."], "structure": {"cell": {"a": 2.94, "c": 32.863}, "sites": [["Ag", "6c", 0, 0, 0.4003], ["Al", "3a", 0, 0, 0], ["Al", "6c", 0, 0, 0.1999]], "relaxed_in": "r²SCAN", "starting_structure": "a calculated one from the Alexandria database"}, "values": {"unscreened_plasma_energy_of_free_electrons_eV": 6.89, "least_unscreened_plasma_energy_over_polarisations_eV": 5.37, "polarisation_of_plasmon_and_onset": "across c", "lowest_plasmon_eV": 12.49, "interband_onset_eV": null, "reflectance_percent": {"450 nm": 72, "550 nm": 77, "633 nm": 81, "650 nm": 81}, "permittivity_at_633_nm": {"ε1": -23, "ε2": 22}, "dip_in_reflectance": {"wavelength_nm": 440, "reflectance_percent": 72}, "interband_ε2": {"0.5 eV": 128, "0.75 eV": 103, "1 eV": 71, "1.25 eV": 41, "1.5 eV": 31, "2 eV": 21, "3 eV": 13, "5 eV": 2.8}, "plasmonic_quality_−ε1/ε2_at_633_nm": 1.1, "colour_CIELAB": {"L*": 90, "a*": 2, "b*": 3, "C*": 4}, "sunlight_absorbed_by_an_opaque_piece_percent": 21, "daylight_through_a_10_nm_film_percent": 17, "width_of_hyperbolic_range_eV": 0.0, "absorption_of_a_small_sphere_in_water_um2_per_um3": {"400 to 700 nm": 8.7, "700 to 1350 nm": 1.9}, "mean_interband_ε2_from_800_to_2500_nm": 72}, "ground_state": {"method": "r²SCAN", "program": "dft", "energy_above_hull_meV_per_atom": 16, "magnetic_order": "none"}, "notes_on_the_results": {"notes": ["The free electrons' plasma energy is 6.89 eV (7.5 across c and 5.4 along c). The plasmon is given for light polarised across c, where the crystal conducts best. With the transitions between bands, the lowest plasmon lies at 12.49 eV, where that polarisation's ε₁ rises through zero and ε₂, with the free electrons' part, is 1.0.", "For light polarised across c, the ε₂ of the transitions between bands is already over 1 at 0.3 eV, the lowest energy that is looked at, so no onset is given. A clear window, in which it stays under 1 just above the plasmon, is looked for only where the plasmon lies under 5 eV.", "At 633 nm, by axis, ε is −30 + 13i across c and −10 + 40i along c. Depending on the polarisation, it reflects 87% across c and 69% along c, a contrast of 18 points.", "The absorption of a small sphere of it in water has no strong, clear peak between 0.5 and 5 eV, but rises to 123 μm² per μm³ by 5 eV. The sphere's plasmon needs ε₁ near −3.5 and a small ε₂.", "From 1.23 eV to 1.68 eV, ε₁ is negative for one polarisation and positive for another. But to count as hyperbolic it has to be larger in size than ε₂ in both, and no such range is 0.05 eV wide. Within that stretch it comes nearest at 1.44 eV, where ε is −59 + 31i across c and 6.9 + 41i along c."]}, "run_times": {"this_property": ["r²SCAN single point with independent-particle optics (5 atoms, 1,024 k-points, 51 bands, k·p interpolation between the k-points): 39 s on 4 vCPUs (AMD EPYC)."]}}